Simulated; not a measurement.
{"formula": "Ni2Rh9Pt", "space_group": "P4/mmm", "property": "relaxed structure and formation energy", "method": {"name": "r²SCAN", "program": "dft", "known_error": "On magnetic metals in our tests, it missed measured formation enthalpies by 0.08 eV per atom and volumes by 2% on average. Its competing phases and elements may have used any of our builds. Put on one zero, their energies agreed within 0.13 meV per atom in nine of ten, but about one magnetic run in fifty ended in another state."}, "notes": ["A learned potential took the relaxation's first steps, and DFT finished it. No distortion of lower symmetry was looked for, except any that an order of spins or orbitals brings, so the crystal may be unstable against one.", "The values with spin–orbit coupling rest on a further run, with no atom moved and the spins started along c. All the others leave it out.", "The hull is built from a list of measured and predicted phases of these elements, in the same method. Most of those were relaxed by a learned potential and then loosely by DFT, which in a few left the potential's cell as it was.", "In our tests the cohesive energies of 22 transition metals missed by 0.4 eV per atom on average, and a compound carries its elements' errors in proportion.", "The states at the Fermi level are averaged over about 0.1 eV.", "A label such as Rh1 counts that element's sites, in the structure's order.", "The formation energy is relative to ferromagnetic fcc Ni, fcc Rh and fcc Pt.", "Our list of phases has no other structure of this formula, so none was compared.", "r²SCAN can give a metal moments that are too large, or that the real one lacks, and can choose the wrong order."], "caution": "Some of these results are doubtful; see the notes after them.", "values": {"formation_energy_eV_per_atom": 0.015, "energy_above_hull_meV_per_atom": 41, "cohesive_energy_eV_per_atom": 5.31, "band_gap_eV": 0.0, "states_at_fermi_level_per_eV_per_atom": 1.11, "unenhanced_sommerfeld_coefficient_mJ_per_K2_per_mol_of_atoms": 2.61, "density_g_per_cm3": 12.71, "volume_Å3_per_atom": 13.48, "magnetic_order": "antiferromagnetic", "kind_of_order_is_decided_in_this_method": false, "net_moment_μB_per_formula_unit": 0.0, "formation_energy_with_spin_orbit_eV_per_atom": 0.014, "band_gap_with_spin_orbit_eV": 0.0, "states_at_fermi_level_with_spin_orbit_per_eV_per_atom": 1.11, "dimensions_of_bonding": 3, "is_polar": false, "nearest_neighbours_Å": {"Rh–Rh": 2.64, "Ni–Rh": 2.65, "Rh–Pt": 2.67}, "neighbours": {"Ni": "12 Rh (8 at 2.65 and 4 at 2.67 Å) [cuboctahedron]", "Rh1": "4 Pt at 2.67 Å and 8 Rh at 2.72 Å [cuboctahedron]", "Rh2": "4 Ni at 2.65 Å and 8 Rh (4 at 2.65 and 4 at 2.67 Å) [cuboctahedron]", "Rh3": "8 Rh (4 at 2.64 and 4 at 2.65 Å) and 4 Ni at 2.67 Å [cuboctahedron]", "Rh4": "8 Rh (2 at 2.64, 4 at 2.67 and 2 at 2.72 Å), 2 Ni at 2.65 Å and 2 Pt at 2.72 Å [cuboctahedron]", "Pt": "12 Rh (4 at 2.67 and 8 at 2.72 Å) [cuboctahedron]"}, "shortest_distances_of_other_pairs_Å": {"Ni–Ni": 3.71, "Pt–Pt": 3.78, "Ni–Pt": 3.8}, "lowest_mixture_of_other_formulas": [{"formula": "Rh", "share_of_atoms": 0.75}, {"formula": "Ni3Pt", "space_group": "Pm-3m", "share_of_atoms": 0.167, "formation_energy_eV_per_atom": -0.09, "structure_is_from": "the Materials Project"}, {"formula": "NiPt", "space_group": "P4/mmm", "share_of_atoms": 0.083, "formation_energy_eV_per_atom": -0.132, "structure_is_from": "the Materials Project"}], "energy_above_that_mixture_meV_per_atom": 41}, "structure": {"cell": {"a": 3.782, "c": 11.313}, "sites": [["Ni", "2g", 0, 0, 0.3362], ["Rh", "1c", 0.5, 0.5, 0], ["Rh", "2e", 0, 0.5, 0.5], ["Rh", "2h", 0.5, 0.5, 0.3359], ["Rh", "4i", 0, 0.5, 0.1727], ["Pt", "1a", 0, 0, 0]], "relaxed_in": "r²SCAN", "before_relaxation": {"source": "a calculated one from the Alexandria database", "space_group": "P4/mmm", "cell": {"a": 3.825, "c": 11.429}, "sites": [["Ni", "2g", 0, 0, 0.3363], ["Rh", "1c", 0.5, 0.5, 0], ["Rh", "2e", 0, 0.5, 0.5], ["Rh", "2h", 0.5, 0.5, 0.3355], ["Rh", "4i", 0, 0.5, 0.172], ["Pt", "1a", 0, 0, 0]]}}, "notes_on_the_results": {"notes": ["The magnetic order is undecided, since the lowest states are too close to rank with confidence."]}, "run_times": {"relaxation_and_ground_state": ["The learned potential PET-OMat, first guess at the structure, which DFT may not use (12 atoms): 10 s on 4 vCPUs (AMD EPYC).", "r²SCAN single point, 11 runs (12 atoms): from 22 s (50 k-points, spin-polarised) to 60 s (288 k-points, spin-polarised, light settings) on 4 vCPUs (Intel Xeon), summing to 8.6 min.", "r²SCAN single point, 32 runs (spin-polarised): from 19 s to 2.0 min (both of those: 24 atoms, 144 k-points, light settings) on 16 vCPUs, summing to 26 min.", "r²SCAN relaxation, 5 runs (spin-polarised, 4 steps): from 23 s (12 atoms, 486 k-points) to 67 s (24 atoms, 324 k-points) on 16 vCPUs (Intel Xeon), summing to 3.2 min.", "r²SCAN single point with band energies (24 atoms, 324 k-points, bands at 77 k-points, spin-polarised): 1.7 min on 16 vCPUs (Intel Xeon).", "r²SCAN single point with density of states (24 atoms, 98 k-points, 784-point k-mesh for the density of states, spin-polarised): 43 s on 16 vCPUs (Intel Xeon).", "r²SCAN+SOC single point with density of states (24 atoms, 98 k-points, 784-point k-mesh for the density of states): 3.0 min on 16 vCPUs (Intel Xeon).", "Together these used 9.7 vCPU-hours."]}}